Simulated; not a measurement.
{"material": "amorphous Nb₃₄Zr₃₀Y₂₀Sc₁₆ oxide", "nominal_atomic_percent": {"Nb": 11.37, "O": 66.56, "Sc": 5.35, "Y": 6.69, "Zr": 10.03}, "how_its_cells_were_made": "The learned potential PET-MAD-S 1.6 cooled 6 melts of about 100 atoms (starting temperature 3700 to 4300 K) at 86 to 240 K/ps, with its pressure corrected to DFT's, to 45% of their starting temperature, and then to 300 K in a few ps. VASP, in r²SCAN+rVV10 without spin, then relaxed each glass's atoms and volume at 0 K. Springs kept the hot anions from pairing. So fast a quench leaves more disorder than a real glass has, and the composition may really crystallise or unmix.", "cell": "Number 1 of 6. One cell's values scatter about the glass's.", "atoms_in_the_cell": {"Nb": 12, "O": 68, "Sc": 5, "Y": 7, "Zr": 10}, "structure": {"method": "A learned potential's quench, last relaxed in r²SCAN+rVV10 by our DFT code.", "cubic_cell_side_angstrom": 10.913, "positions_angstrom": {"Nb": [[9.06, 8.94, 10.44], [0.37, 2.72, 7.13], [3.71, 4.07, 2.9], [3.61, 7.14, 1.36], [7.74, 5.94, 0.32], [3.63, 8.83, 7.42], [5.66, 0.6, 8.44], [0.92, 9.84, 4.82], [9.04, 0.87, 1.26], [9.5, 4.86, 2.91], [10.55, 7.05, 5.7], [2.58, 4.82, 10.27]], "O": [[6.8, 2.04, 9.22], [7.54, 0.3, 7.63], [4.8, 2.63, 1.69], [10.37, 0.05, 4.5], [9.3, 9.85, 1.56], [6.75, 5.39, 5.21], [6.77, 5.39, 7.72], [1.98, 3.01, 10.75], [3.08, 5.0, 1.32], [10.03, 3.33, 8.62], [1.75, 1.94, 8.23], [3.01, 5.07, 4.34], [4.5, 4.47, 9.89], [5.27, 9.97, 6.91], [8.73, 7.68, 5.37], [2.63, 2.57, 3.09], [4.63, 7.97, 8.83], [2.76, 9.14, 5.63], [7.71, 7.98, 0.62], [5.37, 8.67, 4.22], [2.59, 6.85, 10.67], [0.01, 3.65, 2.43], [6.57, 4.69, 1.32], [8.74, 10.85, 10.29], [4.54, 1.8, 9.85], [6.69, 1.91, 4.99], [1.37, 0.3, 6.23], [1.81, 10.74, 3.33], [7.76, 10.12, 5.05], [2.15, 2.96, 5.9], [10.08, 0.95, 7.54], [3.45, 10.9, 8.25], [1.04, 10.75, 10.0], [10.44, 2.63, 5.41], [10.79, 8.27, 0.13], [2.47, 8.03, 2.48], [8.24, 6.48, 2.62], [8.07, 3.85, 3.42], [9.04, 6.45, 9.8], [4.77, 8.44, 0.94], [8.04, 3.17, 7.08], [7.26, 1.84, 0.97], [0.69, 5.13, 10.2], [10.84, 8.96, 6.39], [3.93, 0.67, 4.77], [7.68, 4.28, 9.99], [10.89, 8.38, 3.9], [4.68, 6.25, 2.77], [5.03, 1.93, 7.07], [1.96, 8.66, 8.25], [0.01, 1.03, 1.63], [8.57, 1.28, 3.06], [6.17, 6.41, 10.18], [5.7, 10.39, 9.85], [7.65, 8.64, 9.06], [5.36, 3.76, 3.86], [5.71, 0.39, 2.93], [4.06, 7.05, 6.64], [9.44, 4.98, 0.97], [0.69, 4.55, 7.17], [2.7, 5.58, 8.48], [2.92, 0.2, 0.91], [1.53, 6.72, 5.74], [10.08, 9.04, 8.73], [9.94, 6.46, 7.4], [10.32, 5.66, 4.39], [9.53, 2.2, 10.8], [4.46, 4.48, 6.89]], "Sc": [[6.01, 8.47, 10.26], [3.72, 0.82, 2.63], [0.63, 10.34, 8.07], [10.86, 3.56, 0.34], [6.54, 5.54, 3.35]], "Y": [[3.6, 7.41, 4.49], [1.03, 9.94, 1.22], [8.44, 9.1, 7.12], [0.59, 1.86, 3.63], [8.68, 8.72, 3.48], [0.52, 7.12, 9.23], [8.66, 1.25, 5.58]], "Zr": [[2.51, 4.99, 6.41], [5.73, 10.44, 4.86], [5.95, 3.1, 10.77], [4.96, 5.93, 8.39], [6.6, 2.22, 2.92], [8.73, 1.68, 8.93], [3.19, 1.32, 6.5], [6.25, 3.75, 6.14], [8.63, 4.95, 8.3], [2.66, 1.13, 10.04]]}}, "density": {"method": "The volume that VASP's r²SCAN+rVV10 gave after the learned potential's quench.", "known_error": "It was 4% from the measured density (root mean square) in 45 oxide glasses and dense films.", "g_per_cm3": 5.06}, "thermal_conductivity": {"method": "Calculated by the harmonic theory of Allen and Feldman, in r²SCAN+rVV10 without spin, by our plane-wave PAW DFT code. That relaxed the cell's atoms again at its volume, to 0.003 eV/Å, and found its force constants by perturbation theory, at 500 eV and Γ. They were interpolated to 4×4×4 wavevectors, with the long-ranged forces of the Born charges. A mode's diffusivity sums its couplings to the others by the heat flux, and we gave that sum's delta function a Gaussian's standard deviation of 1.1 meV, which is four spacings of the lower half of the modes. The modes have Bose–Einstein statistics, and the structure is frozen at every temperature. Anharmonicity, the long free paths of sound waves, any electrons' heat and a film's interfaces are left out.", "known_error": "It usually reads low, and it failed its check on films. For about 55 bulk oxide glasses at room temperature, it gave a median 0.8 of the measured value, and 0.65 to 1.1 for eight in ten. About a quarter of those were measured as diffusivities, which we multiplied by our own heat capacities. For 19 oxide and nitride films the median was 0.8 too, but that range was 0.5 to 1.6, and it predicted the changes between one laboratory's films no better than assuming none. In–Zn and In–Ga–Zn oxides read 0.45 to 0.75, and no oxide of Hf or Zr could be checked. Other temperatures are nearly unchecked, and the cold values can be much lower still, as Si₃N₄'s was at 100 K.", "cautions": ["Some of these results are doubtful; see the notes after them."], "at_300_k_w_per_m_k": 0.988, "along_x_y_and_z_at_300_k_w_per_m_k": [0.975, 0.989, 1.0], "by_temperature_w_per_m_k": {"100 K": 0.494, "150 K": 0.685, "200 K": 0.822, "250 K": 0.919, "300 K": 0.988, "400 K": 1.07, "500 K": 1.12, "600 K": 1.15}, "notes_on_the_results": {"cautions": ["In this cell, some interpolated modes away from Γ are imaginary, and are left out."]}}, "dielectric_response": {"method": "Perturbation theory in r²SCAN+rVV10 by our DFT code, on a shifted 2×2×2 mesh, with the ions' part from the harmonic modes at Γ. One soft mode can dominate that part in a cell.", "known_error": "These weren't themselves checked against measurements. In 356 oxide cells both constants were a median 2% above those of a method in VASP, whose static constant erred by about 25% against measured oxides. That one was 1.6 to 1.8 times too high for five of nine films with much La or Zr, and only 0.4 to 0.6 of the four highest measured constants, those of Nb₂O₅, SrTa₂O₆, LaLuO₃ and a bismuth borate.", "electronic_dielectric_constant": 4.65, "static_dielectric_constant": 24.4, "mean_born_charges_e": {"Nb": 5.89, "O": -2.53, "Sc": 3.99, "Y": 4.09, "Zr": 5.25}}, "notes_on_the_results": {"remarks": ["1 of the 6 melts showed Bragg peaks at first, and ended amorphous only when cooled again, faster."]}, "run_times": ["r²SCAN+rVV10 relaxation, perturbation theory with a field and Allen–Feldman sums in our DFT code (102 atoms): 417 s on 16 vCPUs (AMD EPYC)."]}